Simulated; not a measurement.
{"material": "amorphous SiO₂/largely crystalline HfO₂ with an oxide layer of Pb", "family": "dipole layers between amorphous silica and largely crystalline hafnia", "design": {"dopant": "Pb", "codopant": null, "share": 50}, "added_cations_1e14_per_cm2": {"Pb": 7.26}, "method": "Learned potentials made this structure. NEP89 quenched the two films, and PET-MAD relaxed them, and then, with every mass set to 25 u, melted the middle of the stack at 5000 K, held it at 3200 K for 4.5 ps, cooled it to 1400 K in 9 ps and then to 100 K, and relaxed it. r²SCAN at 500 eV (PAW, Γ point, dipole correction) then relaxed it for up to 12 steps, towards 0.12 eV/Å. Atoms tagged 0 stayed where the potentials put them, and those tagged 2 moved as one body. The undoped stacks' and crystalline oxides' values were calculated beforehand in the DFT code, with the same PAW files. A threshold shift is the vacuum step of a blank, which is the same stack with a layer of HfO₂, less this stack's.", "check_against_measurements": "This method missed its check: for six elements, differences between mean shifts were 0.32 V off, where 0.25 was allowed and predicting no change gives 0.44. That supports a large change's direction, and not its size. The other quantities are unchecked. No measured shift was compared for Pb.", "limits": "There is no silicon channel, gate metal or fixed charge, and the layer was put at the interface by hand. The potentials have no explicit long-range electrostatics. PET-MAD's energies favour large dipoles more than r²SCAN's do, so it probably exaggerates differences between layers. The slab's free faces can set its gap. The melt's height is fixed by an assumed volume for each oxide, which the added thickness mostly repeats.", "note": "This is one small glass. Its step scatters from glass to glass by 0.6 to 1.2 V, depending on the layer, so only the mean of many is a prediction. A state's shares are as the DFT code divides it among the atoms, and another division would give other shares.", "zero_of_the_shifts": "The blank only adds HfO₂ to HfO₂, which should shift nothing, yet its vacuum step lies 0.26 ± 0.05 V from that of the stack with no layer, for an unknown cause. So the zero of these shifts is unsure by about that much, and those from the blank were mostly more negative than the measured ones.", "threshold_shift_of_all_cells_V": {"mean": -0.876, "standard_error": 0.071, "cells": 128, "mean_from_the_stack_with_no_layer": -0.611}, "r2SCAN": {"vacuum_step_hafnia_less_silica_eV": -0.874, "slab_gap_eV": 3.12, "highest_filled_state_shares": {"O": 0.8, "Si": 0.01, "Hf": 0.02, "Pb": 0.17}, "lowest_empty_state_shares": {"O": 0.36, "Si": 0.01, "Hf": 0.04, "Pb": 0.6}, "threshold_shift_V": -0.988, "largest_force_left_eV_per_angstrom": 0.079, "dopants": {"Pb": {"effective_coordination_number": 3.11, "oxygen_bond_angstrom": 2.306, "share_of_its_oxygens_on_Si": 0.3, "share_of_its_oxygens_on_Hf": 0.7}}, "Si_O_Si_bridges": 44, "oxygens_on_one_Si": 8, "O_O_bonds": 0}, "structure_from_the_learned_potentials": {"cell_angstrom": [10.5, 10.5, 30.0], "elements": "O O O O Si O Si O O O O O Si O O Si Si Si O Si Si O O O Si O Si O O Si O O O Si O O O O O Si Si O O Si O O O O O Si Si O O O O O O Si Si O Si O O O Si Si O O Si O O Si O Hf Hf O O O O O O O O O O O O Hf O O Hf Hf O O O Hf Hf O O Hf O Hf Hf O Hf Hf Hf Hf O O Hf O Hf O O O O O O O O O O Hf O O O O Hf Hf Hf Hf O O O O Hf O Hf O O Hf O O Pb O O O Pb Pb O O Pb O O Pb O Pb Pb Pb", "tags": "0100111100100001010001101111000100100000111011001000101111110001101011012121122222111221122212221112111211211122221211112111212221121222222121111111111111111111", "positions_angstrom": [[7.958, 3.794, 7.801], [6.176, 8.581, 10.176], [5.118, 6.359, 5.5], [9.864, 5.05, 6.25], [1.243, 8.926, 9.936], [0.808, 2.872, 9.949], [3.453, 3.171, 10.904], [4.03, 10.431, 11.902], [9.252, 0.925, 7.952], [0.346, 1.408, 5.819], [4.85, 3.341, 11.712], [6.62, 9.999, 7.814], [1.799, 3.466, 8.763], [5.679, 4.941, 7.589], [5.818, 0.955, 5.641], [8.216, 9.461, 13.537], [1.825, 1.175, 6.496], [2.455, 10.169, 12.334], [1.164, 7.209, 6.707], [4.845, 2.131, 6.192], [5.746, 4.946, 5.957], [6.525, 3.631, 9.86], [5.892, 1.149, 10.573], [1.703, 10.051, 6.502], [1.0, 2.381, 11.494], [2.282, 9.682, 13.829], [6.939, 7.66, 11.282], [7.449, 2.52, 12.11], [5.318, 7.782, 7.83], [0.31, 5.913, 7.281], [3.46, 8.271, 6.155], [2.24, 3.355, 11.982], [8.858, 8.914, 8.981], [5.643, 9.071, 8.763], [0.23, 7.704, 10.324], [2.117, 8.838, 8.581], [7.311, 4.863, 5.492], [4.976, 3.59, 5.44], [1.847, 2.175, 7.784], [2.095, 8.552, 6.982], [9.324, 7.466, 9.538], [7.754, 8.749, 12.169], [8.7, 0.808, 10.497], [9.296, 1.217, 6.322], [3.595, 6.231, 14.834], [3.132, 4.05, 9.562], [4.357, 10.012, 9.081], [9.771, 6.56, 8.307], [8.146, 6.85, 10.462], [6.4, 3.652, 8.273], [5.002, 7.804, 6.23], [8.697, 2.614, 5.746], [1.162, 6.34, 13.918], [8.28, 0.032, 5.773], [3.399, 1.702, 10.193], [8.793, 0.455, 13.132], [1.647, 7.057, 16.529], [9.358, 10.476, 9.25], [4.427, 0.474, 10.412], [1.716, 4.534, 15.793], [6.719, 10.214, 6.177], [3.318, 1.574, 5.919], [5.481, 2.404, 7.702], [1.461, 0.895, 11.934], [8.753, 1.537, 11.946], [8.514, 4.124, 6.304], [2.148, 8.969, 11.261], [6.064, 8.851, 5.552], [6.212, 2.654, 11.088], [5.959, 6.76, 12.142], [1.253, 4.799, 8.014], [2.019, 6.106, 15.27], [6.3, 2.441, 22.736], [0.986, 7.842, 18.23], [7.765, 2.439, 24.129], [7.785, 7.806, 20.421], [7.627, 5.401, 19.195], [1.047, 5.941, 22.739], [1.048, 9.446, 22.736], [1.05, 2.444, 22.746], [9.023, 9.454, 22.538], [3.811, 7.695, 24.495], [10.028, 2.554, 12.171], [10.066, 9.372, 18.764], [2.132, 1.566, 17.317], [6.617, 4.187, 24.558], [3.774, 9.456, 22.54], [8.146, 5.904, 17.221], [2.467, 4.022, 20.303], [3.81, 4.193, 24.506], [5.187, 7.69, 23.029], [7.77, 5.938, 24.128], [6.694, 4.558, 16.98], [1.372, 7.694, 24.548], [9.026, 2.442, 22.547], [5.181, 0.692, 23.028], [9.032, 9.332, 20.477], [4.821, 2.463, 18.744], [1.955, 6.434, 19.353], [10.431, 0.694, 23.031], [5.006, 0.77, 20.904], [6.028, 4.234, 18.822], [3.799, 9.563, 20.365], [6.623, 7.689, 24.554], [3.609, 5.876, 20.347], [2.485, 0.09, 15.657], [7.77, 9.443, 24.125], [3.703, 2.479, 20.466], [5.013, 4.211, 20.874], [2.508, 0.929, 20.107], [2.52, 5.941, 24.125], [6.297, 9.441, 22.74], [2.518, 2.443, 24.133], [9.057, 4.193, 24.502], [9.887, 4.185, 20.709], [1.366, 0.691, 24.557], [10.266, 0.624, 20.932], [7.303, 2.725, 19.498], [10.341, 7.693, 20.94], [9.312, 5.281, 15.69], [9.057, 0.691, 24.503], [9.82, 6.51, 18.458], [10.199, 1.996, 18.697], [8.978, 6.237, 20.425], [6.614, 0.692, 24.554], [7.367, 7.665, 16.903], [3.808, 0.694, 24.502], [1.369, 4.195, 24.56], [10.435, 7.694, 23.026], [6.224, 0.894, 18.994], [1.1, 0.476, 18.676], [10.434, 4.191, 23.034], [7.825, 0.38, 20.069], [9.024, 5.944, 22.542], [9.062, 7.695, 24.495], [3.777, 5.939, 22.542], [2.519, 9.446, 24.123], [3.775, 2.446, 22.547], [5.182, 4.188, 23.033], [2.218, 9.098, 19.26], [6.298, 5.937, 22.743], [9.068, 2.226, 20.319], [4.444, 7.695, 20.858], [4.651, 5.703, 18.697], [8.602, 9.571, 16.572], [5.115, 9.658, 18.87], [6.879, 0.646, 17.155], [9.34, 8.564, 14.275], [10.389, 3.352, 15.504], [3.503, 3.194, 16.269], [0.402, 10.287, 9.698], [1.192, 9.702, 16.964], [0.892, 4.367, 18.796], [7.041, 9.702, 14.617], [2.779, 1.821, 14.764], [5.836, 0.946, 15.183], [4.315, 10.047, 16.034], [5.019, 8.031, 17.156], [3.738, 6.546, 12.651], [9.532, 6.438, 13.579]]}, "structure_after_r2SCAN": {"cell_angstrom": [10.5, 10.5, 30.0], "elements": "O O O O Si O Si O O O O O Si O O Si Si Si O Si Si O O O Si O Si O O Si O O O Si O O O O O Si Si O O Si O O O O O Si Si O O O O O O Si Si O Si O O O Si Si O O Si O O Si O Hf Hf O O O O O O O O O O O O Hf O O Hf Hf O O O Hf Hf O O Hf O Hf Hf O Hf Hf Hf Hf O O Hf O Hf O O O O O O O O O O Hf O O O O Hf Hf Hf Hf O O O O Hf O Hf O O Hf O O Pb O O O Pb Pb O O Pb O O Pb O Pb Pb Pb", "tags": "0100111100100001010001101111000100100000111011001000101111110001101011012121122222111221122212221112111211211122221211112111212221121222222121111111111111111111", "positions_angstrom": [[7.958, 3.794, 7.801], [6.182, 8.556, 10.168], [5.118, 6.359, 5.5], [9.864, 5.05, 6.25], [1.258, 8.941, 9.949], [0.811, 2.871, 9.937], [3.46, 3.179, 10.903], [4.072, 10.423, 11.872], [9.252, 0.925, 7.952], [0.346, 1.408, 5.819], [4.862, 3.343, 11.703], [6.62, 9.999, 7.814], [1.799, 3.466, 8.763], [5.679, 4.941, 7.589], [5.818, 0.955, 5.641], [8.432, 9.386, 13.438], [1.825, 1.175, 6.496], [2.504, 10.199, 12.342], [1.164, 7.209, 6.707], [4.845, 2.131, 6.192], [5.746, 4.946, 5.957], [6.531, 3.642, 9.858], [5.908, 1.164, 10.533], [1.703, 10.051, 6.502], [1.011, 2.388, 11.484], [2.416, 9.783, 13.862], [7.04, 7.689, 11.26], [7.456, 2.497, 12.106], [5.318, 7.782, 7.83], [0.31, 5.913, 7.281], [3.46, 8.271, 6.155], [2.236, 3.381, 11.963], [8.858, 8.914, 8.981], [5.643, 9.071, 8.763], [0.249, 7.714, 10.319], [2.117, 8.838, 8.581], [7.311, 4.863, 5.492], [4.976, 3.59, 5.44], [1.847, 2.175, 7.784], [2.095, 8.552, 6.982], [9.346, 7.471, 9.534], [7.917, 8.818, 12.023], [8.704, 0.824, 10.479], [9.296, 1.217, 6.322], [4.093, 6.302, 14.729], [3.139, 4.043, 9.55], [4.357, 10.012, 9.081], [9.771, 6.56, 8.307], [8.174, 6.821, 10.422], [6.4, 3.652, 8.273], [5.002, 7.804, 6.23], [8.697, 2.614, 5.746], [1.65, 6.569, 13.947], [8.28, 0.032, 5.773], [3.407, 1.708, 10.195], [8.883, 0.454, 13.111], [2.268, 7.132, 16.552], [9.361, 10.476, 9.252], [4.445, 0.487, 10.398], [2.275, 4.63, 15.698], [6.719, 10.214, 6.177], [3.318, 1.574, 5.919], [5.481, 2.404, 7.702], [1.492, 0.918, 11.954], [8.78, 1.542, 11.933], [8.514, 4.124, 6.304], [2.142, 9.004, 11.281], [6.064, 8.851, 5.552], [6.226, 2.656, 11.083], [6.148, 6.815, 12.216], [1.253, 4.799, 8.014], [2.539, 6.221, 15.252], [6.998, 2.597, 22.565], [1.601, 7.994, 18.22], [8.463, 2.595, 23.958], [8.408, 7.933, 20.311], [8.276, 5.519, 19.06], [1.745, 6.097, 22.568], [1.746, 9.602, 22.565], [1.748, 2.6, 22.575], [9.721, 9.61, 22.368], [4.509, 7.851, 24.324], [10.04, 2.568, 12.139], [10.582, 9.519, 18.574], [2.628, 1.736, 17.149], [7.315, 4.343, 24.387], [4.472, 9.612, 22.369], [8.821, 6.051, 17.1], [3.176, 4.187, 20.186], [4.508, 4.349, 24.335], [5.885, 7.846, 22.859], [8.468, 6.094, 23.957], [7.34, 4.756, 16.796], [2.07, 7.85, 24.377], [9.724, 2.598, 22.376], [5.879, 0.848, 22.857], [9.617, 9.474, 20.329], [5.488, 2.597, 18.548], [2.629, 6.589, 19.289], [11.129, 0.85, 22.86], [5.686, 0.919, 20.728], [6.679, 4.385, 18.613], [4.455, 9.72, 20.203], [7.321, 7.845, 24.383], [4.328, 6.042, 20.188], [2.993, 0.248, 15.565], [8.468, 9.599, 23.954], [4.404, 2.643, 20.301], [5.728, 4.366, 20.692], [3.192, 1.134, 19.906], [3.218, 6.097, 23.954], [6.995, 9.597, 22.569], [3.216, 2.599, 23.962], [9.755, 4.349, 24.331], [10.56, 4.329, 20.552], [2.064, 0.847, 24.386], [10.954, 0.771, 20.711], [7.975, 2.858, 19.247], [10.986, 7.859, 20.741], [9.974, 5.322, 15.635], [9.755, 0.847, 24.332], [10.478, 6.616, 18.356], [10.78, 2.16, 18.5], [9.612, 6.372, 20.281], [7.312, 0.848, 24.383], [8.131, 7.85, 16.822], [4.506, 0.85, 24.331], [2.067, 4.351, 24.389], [11.133, 7.85, 22.855], [6.882, 1.035, 18.837], [1.69, 0.631, 18.605], [11.132, 4.347, 22.863], [8.436, 0.557, 20.004], [9.722, 6.1, 22.371], [9.76, 7.851, 24.324], [4.475, 6.095, 22.371], [3.216, 9.602, 23.952], [4.472, 2.602, 22.377], [5.88, 4.344, 22.862], [2.753, 9.272, 19.3], [6.996, 6.093, 22.572], [9.701, 2.383, 20.144], [5.143, 7.865, 20.691], [5.324, 5.878, 18.511], [9.328, 9.724, 16.369], [5.71, 9.816, 18.662], [7.563, 0.686, 17.016], [9.66, 8.528, 14.021], [11.016, 3.307, 15.651], [4.093, 3.32, 16.043], [0.408, 10.295, 9.696], [1.861, 9.794, 16.956], [1.59, 4.558, 18.692], [7.313, 9.536, 14.586], [3.248, 1.956, 14.594], [6.438, 0.992, 15.071], [4.827, 10.199, 15.86], [5.733, 8.199, 16.893], [3.974, 6.545, 12.562], [10.058, 6.387, 13.495]]}, "run_times": ["melt and quench of 2 cells with the learned potential PET-MAD, 64 runs (160 atoms): 1,930 to 5,071 s each on 4 vCPUs (AMD EPYC, Intel Xeon).", "r²SCAN relaxation, 128 runs (160 atoms): 90 to 915 s each on 16 vCPUs (AMD EPYC, Intel Xeon).", "HSE06 single point, 4 runs (160 atoms): 415 to 471 s each on 16 vCPUs (AMD EPYC)."]}